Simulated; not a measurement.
{"formula": "SrAl2GeO6", "space_group": "C2/c", "property": "refractive index and optical absorption", "method": {"name": "r²SCAN by independent particles, moved to HSE06's gap, without excitons, local fields, phonons or spin–orbit coupling", "program": "dft", "known_error": "In our tests on 54 crystals with direct gaps over 1.2 eV, it missed the refractive index measured below the gap by 3% on average, while Abbe numbers were about a quarter too high, and absorption near the edge was often only half the measured."}, "notes": ["The remaining notes are on the crystal's structure and ground state.", "The gap in r²SCAN is typically 20 to 30% too narrow, by our tests."], "values": {"refractive_index_at_long_wavelengths": 1.63, "electronic_permittivity": 2.66, "refractive_index_at_589_nm": 1.65, "refractive_index_at_589_nm_by_polarisation": {"along b": 1.63, "along a": 1.63, "perpendicular to the ab plane": 1.68}, "birefringence_at_long_wavelengths": 0.049, "birefringence_at_589_nm": 0.05, "abbe_number": 59, "onset_of_direct_absorption_at_1_per_μm_eV": 6.24, "onset_above_band_gap_eV": 0.63, "onset_of_direct_absorption_at_10_per_μm_eV": 6.93, "direct_absorption_at_589_nm_per_μm": 0, "efficiency_of_an_ideal_solar_cell_0.5_μm_thick_by_direct_absorption_percent": 0.0}, "structure": {"cell": {"a": 9.625, "b": 10.931, "c": 5.618, "beta": 110.07}, "sites": [["Sr", "4e", 0, 0.1542, 0.25], ["Al", "8f", 0.2362, 0.08, 0.8419], ["Ge", "4e", 0, 0.6947, 0.25], ["O", "8f", 0.0779, 0.3739, 0.0439], ["O", "8f", 0.1354, 0.2117, 0.698], ["O", "8f", 0.179, 0.0229, 0.0849]], "relaxed_in": "r²SCAN", "starting_structure": "a calculated one from the Alexandria database"}, "ground_state": {"method": "r²SCAN", "program": "dft", "energy_above_hull_meV_per_atom": 60, "magnetic_order": "none"}, "notes_on_the_results": {"notes": ["Every transition is moved up by 1.11 eV, which makes the least direct gap 5.95 eV, as in HSE06. The band gap in HSE06 is 5.61 eV, and without phonons nothing is absorbed between the two.", "The transition across r²SCAN's least direct gap, at Γ, is weak: its Kane energy 2|p|²/m is 0.31 eV, as a mean over polarisations. That is summed over the 2 transitions within about 0.03 eV of the lowest. The first transition at that point whose mean Kane energy is 1 eV or more lies 0.29 eV higher.", "Some polarisation reaches 1 per μm at 6.15 eV, and at 6.42 eV all of them do, a spread of 0.27 eV. The first polarisation lies at 3° from a and the last at 4° from c, 77° apart.", "Up to 13 eV, the mean ε₂, smoothed, has a peak of 3.0 at 9.9 eV.", "The onsets share the error of HSE06's gap. In our tests on crystals other than halides to which it gave 4 to 6 eV, HSE06 missed 14 measured band gaps by 0.4 eV on average, nearly always too narrow, and 28 edges of absorption by as much, either way."]}, "run_times": {"this_property": ["HSE06 single point with band energies (20 atoms, 24 k-points, bands at 3 k-points): 22 s on 16 vCPUs (AMD EPYC).", "r²SCAN single point with independent-particle optics, 2 runs (20 atoms, 60 k-points): 20 s (1 k-point for the optics, 48 empty bands) and 5.7 min (70 empty bands) on 4 vCPUs (AMD EPYC).", "Together these used 30 vCPU-minutes."]}}